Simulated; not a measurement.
{"series": "Selective deposition: a molecule's loss from a layer of pyrrole on each surface, by heat", "what_changes": "the surface", "about": "These values are gathered from the members' own records, and the series may have further members that aren't given here. A pair of members is compared in the methods that have both. The methods disagree on it if two put it in opposite orders, each by more than any stated margin, and it's otherwise too close to tell if one is within that margin. Signs are counted likewise. A percentage is null where the mean size is within the margin. Agreement between methods doesn't show that they're right.", "quantities": [{"quantity": "the energy of the fastest reaction's top, from the reactants, in eV", "methods_and_checks": ["Each member is the first loss from one small, full layer, of a molecule from its better-held half (or of the nearest pairs, for a disulfide). A molecule's going back as it came is left out of the losses by heat. Which sorts were searched depends on what lies near those molecules, such as a proton of the face's, so a difference between members may be their packings' doing. A lower path, or another reaction altogether, may exist. Plane-wave PAW DFT on slabs in the DFT code. Learned potentials proposed the structures, r²SCAN+rVV10 converged them, and any other method is a single point on those. Energies have no zero-point terms. The fastest of the searched reactions is taken for each member, by transition-state theory at 250 °C and 10 Pa, so its sort can change along the series. No rate can exceed the gas's collisions with a site. A star marks what is bound to the surface, and an amorphous face is one small patch, whose sites may not be typical. A product can fall back until its by-product leaves, or until a further step uses it up, which is assumed to take a second. An H atom that splits off an arriving molecule on a metal is assumed not to return. This method's transition states missed our check against measurements: r²SCAN+rVV10 put 18 of 19, mostly of small molecules on silicon and metals, lower against the gas than experiments do, and was off by 0.38 eV on average (76% of their mean size, or 3.7 decades in a rate at 250 °C), and rev-vdW-DF2 by 0.30 eV (59%). A second check judged r²SCAN+rVV10's mean errors by pass marks that we fixed beforehand. Its measurements are mostly of small molecules, and its desorptions mostly of weakly bound ones, near 200 K. The 55 free-energy barriers to desorption from metals were 22% off, mostly too high, which passes, but is no better than guessing one value for all (rev-vdW-DF2 was 30% off, mostly too low, and misses). Without Au and Ag r²SCAN+rVV10's error is 32%, which would miss. The 31 on bare oxides and graphite were 18% off, which passes (rev-vdW-DF2 was 29% off, and misses). The 20 prefactors of desorption were 1.5 decades off, mostly too high, which only just passes, but is no better than guessing one value for all. The 16 free-energy barriers to a first reaction on metals were 26% off, mostly too low, which misses (rev-vdW-DF2 was 26% off, mostly too low, and misses). The 14 free-energy barriers to a layer's decomposition on metals were 51% off, mostly too high, which misses, and is no better than guessing one value for all (rev-vdW-DF2 was 50% off, and misses). The worst was four times too high, in a perfect layer that left its fragments no free site, and 3 more layers gave no value. The 10 chances that a precursor reacts at a collision were 4.2 decades off, too high in 8, which misses, and is no better than guessing one value for all (rev-vdW-DF2 was 4.0 decades off, too high in 8, and misses). About half of those references are our estimates from the dose that saturates a face, whereas the calculation is for its best site. The 12 chances that H₂ or CH₄ reacts at a collision with a metal were 1.6 decades off, too high in 12, which passes (rev-vdW-DF2 was 1.0 decades off, too high in 10, and passes). The 43 full layers' densities were 27% off, which misses. On metals the outcome was right for 42 of 43 molecules that react on heating, and 18 of 27 that leave whole, which misses. Another 5 of its slowest cases hadn't ended. No rate was checked for a precursor of Mo, Ru or Hf, on a native oxide, or for any precursor on a layer. These are calculated steps on ideal slabs, and no forecast of whether or where a film grows, even where the methods agree. A rule that we built on such steps called 22 of 50 published cases of selective deposition rightly (44%), where always saying “no selectivity” gets 25."], "members": [{"member": "amorphous Al₂O₃ with 7.2 OH per nm²", "note": "C₄H₄N* + H* → pyrrole.", "r²SCAN+rVV10": 0.62, "rev-vdW-DF2": 0.57, "optB88-vdW": 0.58, "HSE06-D3(BJ)": 0.67, "ωB97M-V": 0.71}, {"member": "amorphous HfO₂ with 6.7 OH per nm²", "note": "C₄H₄N* + H* → pyrrole. In r²SCAN+rVV10 its products lie 0.46 eV above that top, which can matter more to its rate. The layer is crowded, in that its weakest molecule gains 0.3 eV less than a lone one in r²SCAN+rVV10. Any one molecule's loss can relieve that, so a fast loss may only thin the layer.", "r²SCAN+rVV10": 0.59, "rev-vdW-DF2": 0.48, "optB88-vdW": 0.53, "HSE06-D3(BJ)": 0.59, "ωB97M-V": 0.72}], "agreement": {"margin": 0.03, "all methods": {"on_each_member's_sign": {"agree": 2, "disagree": 0}, "on_each_pair's_order": {"agree": 0, "disagree": 0, "too_close_to_tell": 1}}, "rev-vdW-DF2 against r²SCAN+rVV10": {"on_each_member's_sign": {"agree": 2, "disagree": 0}, "on_each_pair's_order": {"agree": 0, "disagree": 0, "too_close_to_tell": 1}, "mean_difference": -0.08, "mean_absolute_difference_as_percent_of_the_mean_size": 13.2, "mean_absolute_difference_in_changes_between_members_as_percent_of_their_mean_size": 200.0}, "optB88-vdW against r²SCAN+rVV10": {"on_each_member's_sign": {"agree": 2, "disagree": 0}, "on_each_pair's_order": {"agree": 0, "disagree": 0, "too_close_to_tell": 1}, "mean_difference": -0.05, "mean_absolute_difference_as_percent_of_the_mean_size": 8.3, "mean_absolute_difference_in_changes_between_members_as_percent_of_their_mean_size": 66.7}, "HSE06-D3(BJ) against r²SCAN+rVV10": {"on_each_member's_sign": {"agree": 2, "disagree": 0}, "on_each_pair's_order": {"agree": 0, "disagree": 0, "too_close_to_tell": 1}, "mean_difference": 0.025, "mean_absolute_difference_as_percent_of_the_mean_size": 4.1, "mean_absolute_difference_in_changes_between_members_as_percent_of_their_mean_size": 166.7}, "ωB97M-V against r²SCAN+rVV10": {"on_each_member's_sign": {"agree": 2, "disagree": 0}, "on_each_pair's_order": {"agree": 0, "disagree": 0, "too_close_to_tell": 1}, "mean_difference": 0.11, "mean_absolute_difference_as_percent_of_the_mean_size": 18.2, "mean_absolute_difference_in_changes_between_members_as_percent_of_their_mean_size": 133.3}}}, {"quantity": "the fastest reaction's effective free-energy barrier G at 250 °C, in eV, such that its rate for a site is (kT/h) exp(−G/kT)", "methods_and_checks": ["Each member is the first loss from one small, full layer, of a molecule from its better-held half (or of the nearest pairs, for a disulfide). A molecule's going back as it came is left out of the losses by heat. Which sorts were searched depends on what lies near those molecules, such as a proton of the face's, so a difference between members may be their packings' doing. A lower path, or another reaction altogether, may exist. Plane-wave PAW DFT on slabs in the DFT code. Learned potentials proposed the structures, r²SCAN+rVV10 converged them, and any other method is a single point on those. Energies have no zero-point terms. The fastest of the searched reactions is taken for each member, by transition-state theory at 250 °C and 10 Pa, so its sort can change along the series. No rate can exceed the gas's collisions with a site. A star marks what is bound to the surface, and an amorphous face is one small patch, whose sites may not be typical. A product can fall back until its by-product leaves, or until a further step uses it up, which is assumed to take a second. An H atom that splits off an arriving molecule on a metal is assumed not to return. This method's transition states missed our check against measurements: r²SCAN+rVV10 put 18 of 19, mostly of small molecules on silicon and metals, lower against the gas than experiments do, and was off by 0.38 eV on average (76% of their mean size, or 3.7 decades in a rate at 250 °C), and rev-vdW-DF2 by 0.30 eV (59%). A second check judged r²SCAN+rVV10's mean errors by pass marks that we fixed beforehand. Its measurements are mostly of small molecules, and its desorptions mostly of weakly bound ones, near 200 K. The 55 free-energy barriers to desorption from metals were 22% off, mostly too high, which passes, but is no better than guessing one value for all (rev-vdW-DF2 was 30% off, mostly too low, and misses). Without Au and Ag r²SCAN+rVV10's error is 32%, which would miss. The 31 on bare oxides and graphite were 18% off, which passes (rev-vdW-DF2 was 29% off, and misses). The 20 prefactors of desorption were 1.5 decades off, mostly too high, which only just passes, but is no better than guessing one value for all. The 16 free-energy barriers to a first reaction on metals were 26% off, mostly too low, which misses (rev-vdW-DF2 was 26% off, mostly too low, and misses). The 14 free-energy barriers to a layer's decomposition on metals were 51% off, mostly too high, which misses, and is no better than guessing one value for all (rev-vdW-DF2 was 50% off, and misses). The worst was four times too high, in a perfect layer that left its fragments no free site, and 3 more layers gave no value. The 10 chances that a precursor reacts at a collision were 4.2 decades off, too high in 8, which misses, and is no better than guessing one value for all (rev-vdW-DF2 was 4.0 decades off, too high in 8, and misses). About half of those references are our estimates from the dose that saturates a face, whereas the calculation is for its best site. The 12 chances that H₂ or CH₄ reacts at a collision with a metal were 1.6 decades off, too high in 12, which passes (rev-vdW-DF2 was 1.0 decades off, too high in 10, and passes). The 43 full layers' densities were 27% off, which misses. On metals the outcome was right for 42 of 43 molecules that react on heating, and 18 of 27 that leave whole, which misses. Another 5 of its slowest cases hadn't ended. No rate was checked for a precursor of Mo, Ru or Hf, on a native oxide, or for any precursor on a layer. These are calculated steps on ideal slabs, and no forecast of whether or where a film grows, even where the methods agree. A rule that we built on such steps called 22 of 50 published cases of selective deposition rightly (44%), where always saying “no selectivity” gets 25."], "members": [{"member": "amorphous Al₂O₃ with 7.2 OH per nm²", "note": "C₄H₄N* + H* → pyrrole. In r²SCAN+rVV10 that rate is 10^8.2 s⁻¹.", "r²SCAN+rVV10": 0.51, "rev-vdW-DF2": 0.45, "optB88-vdW": 0.46, "HSE06-D3(BJ)": 0.55, "ωB97M-V": 0.59}, {"member": "amorphous HfO₂ with 6.7 OH per nm²", "note": "C₄H₄N* + H* → pyrrole. In r²SCAN+rVV10 its products lie 0.46 eV above that top, which can matter more to its rate. In r²SCAN+rVV10 that rate is 10^7.4 s⁻¹. The layer is crowded, in that its weakest molecule gains 0.3 eV less than a lone one in r²SCAN+rVV10. Any one molecule's loss can relieve that, so a fast loss may only thin the layer.", "r²SCAN+rVV10": 0.58, "rev-vdW-DF2": 0.42, "optB88-vdW": 0.54, "HSE06-D3(BJ)": 0.6, "ωB97M-V": 0.68}], "agreement": {"margin": 0.05, "all methods": {"on_each_member's_sign": {"agree": 2, "disagree": 0}, "on_each_pair's_order": {"agree": 0, "disagree": 0, "too_close_to_tell": 1}}, "rev-vdW-DF2 against r²SCAN+rVV10": {"on_each_member's_sign": {"agree": 2, "disagree": 0}, "on_each_pair's_order": {"agree": 0, "disagree": 0, "too_close_to_tell": 1}, "mean_difference": -0.11, "mean_absolute_difference_as_percent_of_the_mean_size": 20.2, "mean_absolute_difference_in_changes_between_members_as_percent_of_their_mean_size": 142.9}, "optB88-vdW against r²SCAN+rVV10": {"on_each_member's_sign": {"agree": 2, "disagree": 0}, "on_each_pair's_order": {"agree": 1, "disagree": 0}, "mean_difference": -0.045, "mean_absolute_difference_as_percent_of_the_mean_size": 8.3, "mean_absolute_difference_in_changes_between_members_as_percent_of_their_mean_size": 14.3}, "HSE06-D3(BJ) against r²SCAN+rVV10": {"on_each_member's_sign": {"agree": 2, "disagree": 0}, "on_each_pair's_order": {"agree": 0, "disagree": 0, "too_close_to_tell": 1}, "mean_difference": 0.03, "mean_absolute_difference_as_percent_of_the_mean_size": 5.5, "mean_absolute_difference_in_changes_between_members_as_percent_of_their_mean_size": 28.6}, "ωB97M-V against r²SCAN+rVV10": {"on_each_member's_sign": {"agree": 2, "disagree": 0}, "on_each_pair's_order": {"agree": 1, "disagree": 0}, "mean_difference": 0.09, "mean_absolute_difference_as_percent_of_the_mean_size": 16.5, "mean_absolute_difference_in_changes_between_members_as_percent_of_their_mean_size": 28.6}}}]}